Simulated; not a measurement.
{"formula": "BaSi2", "space_group": "P4_332", "property": "electric field gradients and quadrupole couplings", "method": {"name": "r²SCAN", "program": "our DFT code", "known_error": "In our tests on 74 crystals, 83 quadrupole couplings of various elements lay typically 10% from the measured ones, and within 25% four times in five, though small ones can be far off."}, "notes": ["The gradients are for atoms at rest. Vzz is the tensor's principal value of largest size. A coupling is the size of eQVzz/h, for the isotope's tabulated quadrupole moment Q (Stone, IAEA, INDC(NDS)-0833, 2021).", "The remaining notes are on the crystal's structure and ground state.", "A real form can lie above another if it is made at high pressure or temperature. DFT can also misrank two forms, as r²SCAN puts rutile above anatase, and hcp Co above bcc."], "caution": "The crystal's structure or ground state is in some doubt; see the notes after the results.", "structure": {"cell": {"a": 6.74}, "sites": [["Ba", "4a", 0.125, 0.125, 0.125], ["Si", "8c", 0.4178, 0.4178, 0.4178]], "relaxed_in": "r²SCAN", "starting_structure": "a calculated one from the Materials Project"}, "values": {"sites": {"Ba": {"Vzz_1e21_V_per_m2": 3.08, "asymmetry": 0.0, "Vzz_axis": "along ⟨111⟩ (towards a neighbouring Si)", "isotope": "137Ba", "quadrupole_coupling_size_MHz": 17.6, "highest_NQR_line_MHz": 8.78}, "Si": {"Vzz_1e21_V_per_m2": -4.79, "asymmetry": 0.0}}}, "ground_state": {"method": "r²SCAN", "program": "our DFT code", "energy_above_hull_meV_per_atom": 21, "magnetic_order": "none"}, "repeats": [{"of": "a calculation of field gradients", "report": ["Electric field gradients at Ba, by VASP in r²SCAN, for the crystal at rest. Vzz is the tensor's principal value of largest size, in 10²¹ V/m², and η its asymmetry. C_Q is the size of eQVzz/h, for ¹³⁷Ba, which has spin 3/2 and Q = +236 mb. Every atom is held where it was in our DFT code's calculation of the field gradients.", "Ba: Vzz = +2.88 along ⟨111⟩ (towards a neighbouring Si) and η = 0, so ¹³⁷Ba has C_Q = 16.5 MHz and its NQR line at 8.23 MHz.", "Among this site's atoms, Vzz lies along 4 different directions.", "Vzz at other sites: Si −4.75.", "In our tests in r²SCAN, gradients of over 10²¹ V/m² differed between the two codes by 2.5% in the median, and by 14% or more at one site in ten.", "The number of sites follows from the structure, which the repeat holds, so it isn't checked."]}], "notes_on_the_results": {"notes": ["Among the atoms of Ba, Vzz lies along 4 different directions.", "The remaining notes are on the crystal's structure and ground state.", "The crystal lies 21 meV per atom above another structure of this formula, one from the Materials Project in space group Pnma.", "In r²SCAN, a gap as narrow as this crystal's is often half the real one, or less."]}, "run_times": {"this_property": ["Our DFT code, r²SCAN single point with electric field gradients (12 atoms, 128 k-points): 9 s on 4 vCPUs (AMD EPYC)."]}}